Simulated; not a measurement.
{"formula": "Ca2MgPd", "space_group": "P4/mmm", "property": "optical response and colour of a metal", "method": {"name": "r²SCAN", "program": "dft", "known_error": "In our tests on 21 metals, its reflectance near 633 nm missed the measured one by 4 percentage points in the median, but by 19 to 28 in copper, TiN and AuAl₂, and in an earlier test by 38 in VN."}, "notes": ["The spectrum is that of independent particles, without local fields or spin–orbit coupling. The free electrons' damping isn't calculated, but taken as 0.1 eV. The transitions between bands are smeared by 0.1 eV, and their lifetimes, which would smooth peaks and dips, are left out.", "A reflectance is a flat surface's at normal incidence, and the colour is that of its mirror reflection in daylight. They and ε are means over polarisations. The film is free-standing and has that mean ε, and the sunlight is AM1.5G. The sphere is far smaller than the wavelength, and a value for a range is a mean over photon energy.", "The lowest plasmon is taken as the first energy at which ε₁ rises through zero with an ε₂ under 2, or under 5 if that zero is sharp. The strongest peak of energy loss can lie far higher. Over 8 eV ε₁ often grazes zero, so the plasmon can be many eV wide, and another zero could have counted. Its energy hasn't been tested against measurement."], "structure": {"cell": {"a": 3.583, "c": 8.188}, "sites": [["Ca", "2g", 0, 0, 0.2937], ["Mg", "1c", 0.5, 0.5, 0], ["Pd", "1d", 0.5, 0.5, 0.5]], "relaxed_in": "r²SCAN", "starting_structure": "a calculated one from the Alexandria database"}, "values": {"unscreened_plasma_energy_of_free_electrons_eV": 5.4, "least_unscreened_plasma_energy_over_polarisations_eV": 5.31, "polarisation_of_plasmon_and_onset": "none, as they are those of the mean ε", "lowest_plasmon_eV": 9.54, "interband_onset_eV": null, "reflectance_percent": {"450 nm": 53, "550 nm": 63, "633 nm": 74, "650 nm": 75}, "permittivity_at_633_nm": {"ε1": -9.1, "ε2": 5.4}, "interband_ε2": {"0.5 eV": 36, "0.75 eV": 31, "1 eV": 34, "1.25 eV": 17, "1.5 eV": 7.8, "2 eV": 4.9, "3 eV": 4.8, "5 eV": 3.4}, "plasmonic_quality_−ε1/ε2_at_633_nm": 1.7, "colour_CIELAB": {"L*": 84, "a*": 6, "b*": 10, "C*": 12}, "sunlight_absorbed_by_an_opaque_piece_percent": 27, "daylight_through_a_10_nm_film_percent": 55, "width_of_hyperbolic_range_eV": 0.0, "absorption_of_a_small_sphere_in_water_um2_per_um3": {"400 to 700 nm": 43, "700 to 1350 nm": 3.6}, "mean_interband_ε2_from_800_to_2500_nm": 25}, "ground_state": {"method": "r²SCAN", "program": "dft", "energy_above_hull_meV_per_atom": 95, "magnetic_order": "none"}, "notes_on_the_results": {"notes": ["The free electrons' plasma energy is 5.40 eV (5.3 across c and 5.6 along c). The mean ε₁ first rises through zero at 4.45 eV, but with an ε₂ of 2.9 that is too damped to count as a plasmon. With such a loss a zero counts only if its width is under a fifth of its energy, and this one's width is 3.10 eV. The lowest zero that is sharp, or has little loss, is the plasmon at 9.54 eV.", "Up to 8 eV, the mean ε₂ of the transitions between bands has local peaks of 43 at 0.9 eV and 4.9 at 5.6 eV. It is already over 1 at 0.3 eV, the lowest energy that is looked at, so no onset is given. A clear window, in which it stays under 1 just above the plasmon, is looked for only where the plasmon lies under 5 eV.", "At 633 nm, depending on the polarisation, it reflects 75% across c and 71% along c, a contrast of 4 points.", "Between 0.5 and 5 eV, a small sphere of it in water absorbs with its most prominent peak at 3.64 eV, where its cross-section for each volume is 103 μm² per μm³ and ε is −2.8 + 3.3i for the polarisation that absorbs most. The sphere's plasmon needs ε₁ near −3.5 and a small ε₂.", "From 4.34 eV to 4.83 eV, ε₁ is negative for one polarisation and positive for another, and that is the widest of several such stretches. But to count as hyperbolic it has to be larger in size than ε₂ in both, and no such range is 0.05 eV wide. Within that stretch it comes nearest at 4.48 eV, where ε is 0.41 + 3.1i across c and −0.65 + 2.6i along c."]}, "run_times": {"this_property": ["r²SCAN single point with independent-particle optics (4 atoms, 576 k-points, 71 bands, k·p interpolation between the k-points): 38 s on 4 vCPUs (AMD EPYC)."]}}